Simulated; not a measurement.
{"formula": "C14H17IO3", "space_group": "P-1", "property": "band gap", "method": {"name": "HSE06, without phonons or spin–orbit coupling, but for the values that name the coupling", "program": "dft", "known_error": "In our tests on crystals of molecules or rare-gas atoms, HSE06's gap was 2 to 4.6 eV narrower than our G₀W₀'s and 3.8 narrower than one measured band gap, though 0.3 above one edge of absorption."}, "notes": ["HSE06's band edges were sought on its k-mesh, at points where the ground state's bands lie at or near their edges, and where its own levels pointed to a narrower gap. So a place that symmetry doesn't fix is usually taken from those bands, and is only rough.", "The change that spin–orbit coupling makes to the gap is from HSE06 made self-consistent with it.", "Coordinates of k are in the reciprocal axes of the conventional cell."], "structure": {"cell": {"a": 8.299, "b": 8.906, "c": 10.373, "alpha": 77.6, "beta": 65.44, "gamma": 82.75}, "sites": [["C", "2i", 0.0001, 0.1862, 0.3795], ["C", "2i", 0.0667, 0.2687, 0.7981], ["C", "2i", 0.0867, 0.3434, 0.6605], ["C", "2i", 0.1471, 0.3137, 0.1227], ["C", "2i", 0.1599, 0.1307, 0.8188], ["C", "2i", 0.1796, 0.2142, 0.2503], ["C", "2i", 0.2029, 0.2792, 0.5423], ["C", "2i", 0.2549, 0.0558, 0.2132], ["C", "2i", 0.2738, 0.0681, 0.6993], ["C", "2i", 0.2972, 0.1416, 0.5604], ["C", "2i", 0.3027, 0.294, 0.2885], ["C", "2i", 0.3649, 0.814, 0.2933], ["C", "2i", 0.4191, 0.7328, 0.9349], ["C", "2i", 0.4741, 0.3172, 0.2057], ["H", "2i", 0.0228, 0.6811, 0.1097], ["H", "2i", 0.0162, 0.1227, 0.4757], ["H", "2i", 0.0124, 0.449, 0.6425], ["H", "2i", 0.0813, 0.8793, 0.6466], ["H", "2i", 0.07, 0.7044, 0.5973], ["H", "2i", 0.0507, 0.2606, 0.1021], ["H", "2i", 0.093, 0.4269, 0.1483], ["H", "2i", 0.1463, 0.0745, 0.9261], ["H", "2i", 0.2678, 0.3282, 0.0246], ["H", "2i", 0.2622, 0.7542, 0.2871], ["H", "2i", 0.2981, 0.7971, 0.9348], ["H", "2i", 0.3477, 0.9608, 0.7132], ["H", "2i", 0.3845, 0.0917, 0.4677], ["H", "2i", 0.3935, 0.7603, 0.3863], ["H", "2i", 0.3784, 0.633, 0.0222], ["H", "2i", 0.4851, 0.8157, 0.1949], ["H", "2i", 0.4912, 0.8066, 0.9618], ["O", "2i", 0.2182, 0.3616, 0.4093], ["O", "2i", 0.2626, 0.0104, 0.1088], ["O", "2i", 0.3035, 0.9693, 0.3144], ["I", "2i", 0.3833, 0.5597, 0.7259]], "relaxed_in": "r²SCAN+rVV10", "starting_structure": "a measured one from the Crystallography Open Database"}, "values": {"band_gap_eV": 4.88, "gap_type": "direct", "valence_top_at": "near k = (0.47, 0.26, 0.22)", "conduction_bottom_at": "near k = (0.47, 0.26, 0.22)", "least_direct_gap_eV": 4.88, "band_gap_with_spin_orbit_eV": 4.85, "least_direct_gap_with_spin_orbit_eV": 4.85}, "ground_state": {"method": "r²SCAN+rVV10", "program": "dft", "energy_above_hull_meV_per_atom": 197, "band_gap_eV": 4.02, "band_gap_with_spin_orbit_eV": 4.0, "magnetic_order": "none"}, "notes_on_the_results": {"notes": ["The valence bands are as high at the zone-boundary point k = (0.5, 0.5, 0.5), to within 0.01 eV."]}, "run_times": {"this_property": ["HSE06 single point with band energies, 2 runs (70 atoms): 49 s (12 k-points, bands at 9 k-points) and 56 s (8 k-points, bands at 2 k-points) on 32 vCPUs (Intel Xeon).", "HSE06+SOC single point with band energies (70 atoms, 8 k-points, bands at 2 k-points): 4.3 min on 32 vCPUs (Intel Xeon).", "Together these used 3.2 vCPU-hours."]}}